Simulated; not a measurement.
{"formula": "Nb4InC2N", "space_group": "P-6m2", "property": "optical response and colour of a metal", "method": {"name": "r²SCAN", "program": "dft", "known_error": "In our tests on 21 metals, its reflectance near 633 nm missed the measured one by 4 percentage points in the median, but by 19 to 28 in copper, TiN and AuAl₂, and in an earlier test by 38 in VN."}, "notes": ["The spectrum is that of independent particles, without local fields or spin–orbit coupling. The free electrons' damping isn't calculated, but taken as 0.1 eV. The transitions between bands are smeared by 0.1 eV, and their lifetimes, which would smooth peaks and dips, are left out.", "A reflectance is a flat surface's at normal incidence, and the colour is that of its mirror reflection in daylight. They and ε are means over polarisations. The film is free-standing and has that mean ε, and the sunlight is AM1.5G. The sphere is far smaller than the wavelength, and a value for a range is a mean over photon energy.", "The lowest plasmon is taken as the first energy at which ε₁ rises through zero with an ε₂ under 2, or under 5 if that zero is sharp. The strongest peak of energy loss can lie far higher. Over 8 eV ε₁ often grazes zero, so the plasmon can be many eV wide, and another zero could have counted. Its energy hasn't been tested against measurement."], "values": {"unscreened_plasma_energy_of_free_electrons_eV": 4.37, "least_unscreened_plasma_energy_over_polarisations_eV": 2.64, "polarisation_of_plasmon_and_onset": "across c", "lowest_plasmon_eV": 17.62, "interband_onset_eV": null, "reflectance_percent": {"450 nm": 50, "550 nm": 50, "633 nm": 51, "650 nm": 52}, "permittivity_at_633_nm": {"ε1": 5.3, "ε2": 21}, "interband_ε2": {"0.5 eV": 52, "0.75 eV": 46, "1 eV": 22, "1.25 eV": 20, "1.5 eV": 20, "2 eV": 21, "3 eV": 17, "5 eV": 12}, "colour_CIELAB": {"L*": 77, "a*": 0, "b*": 1, "C*": 1}, "sunlight_absorbed_by_an_opaque_piece_percent": 45, "daylight_through_a_10_nm_film_percent": 22, "width_of_hyperbolic_range_eV": 0.0, "absorption_of_a_small_sphere_in_water_um2_per_um3": {"400 to 700 nm": 12, "700 to 1350 nm": 5.7}, "mean_interband_ε2_from_800_to_2500_nm": 31}, "structure": {"cell": {"a": 3.161, "c": 12.515}, "sites": [["Nb", "2g", 0, 0, 0.386], ["Nb", "2h", "1/3", "2/3", 0.1969], ["In", "1a", 0, 0, 0], ["C", "2i", "2/3", "1/3", 0.2879], ["N", "1d", "1/3", "2/3", 0.5]], "relaxed_in": "r²SCAN", "starting_structure": "a calculated one from the Open Quantum Materials Database"}, "ground_state": {"method": "r²SCAN", "program": "dft", "energy_above_hull_meV_per_atom": 40, "magnetic_order": "none"}, "notes_on_the_results": {"notes": ["The free electrons' plasma energy is 4.37 eV (5.0 across c and 2.6 along c). The plasmon is given for light polarised across c, where the crystal conducts best. That polarisation's ε₁ first rises through zero at 1.35 eV, but with an ε₂ of 16 that is too damped to count as a plasmon. The lowest zero that is sharp, or has little loss, is the plasmon at 17.62 eV.", "For light polarised across c, the ε₂ of the transitions between bands is already over 1 at 0.3 eV, the lowest energy that is looked at, so no onset is given. A clear window, in which it stays under 1 just above the plasmon, is looked for only where the plasmon lies under 5 eV.", "At 633 nm, depending on the polarisation, it reflects 50% across c and 53% along c, a contrast of 3 points.", "Between 0.5 and 5 eV, a small sphere of it in water absorbs with its most prominent peak at 1.36 eV, where its cross-section for each volume is 7.0 μm² per μm³ and ε is 0.25 + 16i for the polarisation that absorbs most. By 5 eV that cross-section has risen further, to 39. The sphere's plasmon needs ε₁ near −3.5 and a small ε₂.", "From 5.75 eV to 6.46 eV, ε₁ is negative for one polarisation and positive for another, and that is the widest of several such stretches. But to count as hyperbolic it has to be larger in size than ε₂ in both, and no such range is 0.05 eV wide. Within that stretch it comes nearest at 6.36 eV, where ε is −1.1 + 8.5i across c and 2.5 + 13i along c."]}, "run_times": {"this_property": ["r²SCAN single point with independent-particle optics (8 atoms, 784 k-points, 96 bands, k·p interpolation between the k-points): 75 s on 4 vCPUs (AMD EPYC)."]}}